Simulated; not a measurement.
{"material": "amorphous SiO₂/largely crystalline HfO₂ with an oxide layer of 75% Ce and 25% Ga", "family": "dipole layers between amorphous silica and largely crystalline hafnia", "design": {"dopant": "Ce", "codopant": "Ga", "share": 25}, "added_cations_1e14_per_cm2": {"Ce": 5.44, "Ga": 1.81}, "method": "Learned potentials made this structure. NEP89 quenched the two films, and PET-MAD relaxed them, and then, with every mass set to 25 u, melted the middle of the stack at 5000 K, held it at 3200 K for 4.5 ps, cooled it to 1400 K in 9 ps and then to 100 K, and relaxed it. r²SCAN at 500 eV (PAW, Γ point, dipole correction) then relaxed it for up to 12 steps, towards 0.12 eV/Å. Atoms tagged 0 stayed where the potentials put them, and those tagged 2 moved as one body. The undoped stacks' and crystalline oxides' values were calculated beforehand in the DFT code, with the same PAW files. A threshold shift is the vacuum step of a blank, which is the same stack with a layer of HfO₂, less this stack's.", "check_against_measurements": "This method missed its check: for six elements, differences between mean shifts were 0.32 V off, where 0.25 was allowed and predicting no change gives 0.44. That supports a large change's direction, and not its size. The other quantities are unchecked. No measured shift was compared for Ce. No measured shift was compared for Ga.", "limits": "There is no silicon channel, gate metal or fixed charge, and the layer was put at the interface by hand. The potentials have no explicit long-range electrostatics. PET-MAD's energies favour large dipoles more than r²SCAN's do, so it probably exaggerates differences between layers. The slab's free faces can set its gap. The melt's height is fixed by an assumed volume for each oxide, which the added thickness mostly repeats.", "note": "This is one small glass. Its step scatters from glass to glass by 0.6 to 1.2 V, depending on the layer, so only the mean of many is a prediction. A state's shares are as the DFT code divides it among the atoms, and another division would give other shares.", "zero_of_the_shifts": "The blank only adds HfO₂ to HfO₂, which should shift nothing, yet its vacuum step lies 0.26 ± 0.05 V from that of the stack with no layer, for an unknown cause. So the zero of these shifts is unsure by about that much, and those from the blank were mostly more negative than the measured ones.", "threshold_shift_of_all_cells_V": {"mean": -0.463, "standard_error": 0.065, "cells": 123, "mean_from_the_stack_with_no_layer": -0.201}, "r2SCAN": {"vacuum_step_hafnia_less_silica_eV": -0.581, "slab_gap_eV": 1.19, "highest_filled_state_shares": {"O": 0.95, "Si": 0.0, "Hf": 0.05, "Ce": 0.0, "Ga": 0.0}, "lowest_empty_state_shares": {"O": 0.04, "Si": 0.0, "Hf": 0.0, "Ce": 0.96, "Ga": 0.0}, "threshold_shift_V": -0.709, "largest_force_left_eV_per_angstrom": 0.453, "dopants": {"Ce": {"effective_coordination_number": 4.84, "oxygen_bond_angstrom": 2.222, "share_of_its_oxygens_on_Si": 0.4, "share_of_its_oxygens_on_Hf": 0.7}, "Ga": {"effective_coordination_number": 3.95, "oxygen_bond_angstrom": 1.845, "share_of_its_oxygens_on_Si": 0.5, "share_of_its_oxygens_on_Hf": 0.5}}, "Si_O_Si_bridges": 39, "oxygens_on_one_Si": 18, "O_O_bonds": 0}, "structure_from_the_learned_potentials": {"cell_angstrom": [10.5, 10.5, 29.0], "elements": "O O O Si O Si Si Si Si O O O Si O O Si O O Si O Si O O Si O Si O Si O Si O O O O O Si O O Si O Si O O O O O O Si O O O O O O O Si O Si Si Si Si O Si O O O O O Si O O O O Hf O Hf Hf O O O O O O O O O Hf Hf O O O Hf O Hf O O O O Hf O Hf O O O Hf O Hf Hf O O O O Hf Hf Hf O Hf Hf O Hf O O O Hf Hf Hf O O O Hf O Hf O O O O O O O O Hf O O O Ce O Ce O Ce Ga O O Ce Ce O Ce O O O O Ga O O O O O O", "tags": "10100111100101111100001100001000111111010101001000010001111010110101010022122122122221112121112222212211211121221221111211112212122111212111122211111111111111111111111", "positions_angstrom": [[2.516, 5.355, 10.38], [8.64, 5.703, 7.512], [2.586, 9.872, 8.969], [5.654, 4.928, 6.702], [6.681, 10.021, 8.811], [6.114, 1.028, 9.083], [1.406, 1.497, 14.201], [3.378, 6.347, 11.346], [1.553, 4.792, 9.217], [6.353, 4.644, 8.148], [8.553, 8.902, 7.393], [1.049, 1.637, 12.614], [1.719, 0.686, 8.493], [8.563, 3.644, 14.675], [9.865, 4.559, 12.101], [8.66, 3.948, 16.263], [5.19, 1.015, 10.447], [10.389, 9.926, 11.534], [2.967, 1.622, 5.923], [2.766, 3.223, 5.612], [8.082, 9.222, 8.891], [2.188, 3.916, 7.981], [8.673, 8.133, 9.956], [1.177, 0.498, 11.465], [8.873, 7.211, 5.364], [7.969, 4.474, 8.358], [9.904, 9.843, 5.352], [2.728, 4.519, 6.566], [0.898, 2.697, 15.132], [0.227, 0.651, 5.893], [0.451, 7.987, 6.734], [4.494, 1.259, 5.43], [9.456, 2.215, 10.997], [9.01, 10.498, 9.464], [8.446, 4.488, 9.883], [2.483, 8.33, 9.352], [1.322, 1.2, 9.99], [5.99, 8.084, 13.1], [8.563, 2.838, 5.97], [6.215, 3.041, 11.994], [8.208, 5.837, 5.941], [7.346, 1.962, 9.544], [2.876, 1.287, 7.518], [7.491, 0.623, 11.673], [8.455, 3.114, 7.584], [5.592, 3.574, 5.836], [0.954, 8.168, 9.973], [9.53, 8.482, 6.18], [0.432, 0.506, 7.509], [6.58, 5.996, 5.894], [1.726, 0.815, 5.231], [3.617, 7.725, 10.381], [4.114, 5.325, 6.827], [0.811, 6.047, 8.52], [7.326, 1.817, 5.555], [10.068, 8.433, 10.808], [9.981, 7.508, 12.13], [6.072, 1.466, 11.838], [6.289, 7.022, 14.284], [1.43, 6.865, 7.268], [8.427, 1.145, 10.445], [1.761, 5.754, 6.117], [9.658, 3.793, 10.731], [0.48, 3.813, 9.84], [8.563, 4.352, 5.285], [2.997, 1.356, 14.461], [5.712, 1.647, 7.669], [5.144, 6.502, 17.585], [5.797, 2.002, 6.098], [5.009, 6.591, 15.198], [2.737, 7.598, 7.898], [9.898, 2.016, 5.589], [8.082, 3.05, 21.955], [9.555, 10.049, 23.34], [2.513, 7.224, 17.717], [9.557, 3.049, 23.34], [1.718, 8.299, 22.237], [0.63, 10.146, 18.525], [0.351, 4.797, 23.708], [2.831, 6.549, 21.952], [7.087, 5.14, 20.131], [5.552, 6.551, 21.758], [8.41, 1.3, 23.768], [3.159, 4.799, 23.766], [8.08, 6.552, 21.956], [9.899, 8.468, 16.647], [5.968, 10.003, 19.201], [4.126, 8.196, 16.78], [0.35, 8.3, 23.71], [3.927, 5.568, 19.722], [5.551, 10.049, 21.759], [0.955, 9.758, 16.539], [6.55, 8.272, 20.153], [5.712, 6.489, 19.522], [0.305, 3.048, 21.752], [5.599, 1.299, 23.715], [2.833, 3.049, 21.952], [8.411, 8.301, 23.769], [4.305, 3.048, 23.342], [3.831, 3.127, 16.807], [6.968, 1.3, 22.244], [3.158, 1.3, 23.765], [6.216, 1.551, 16.85], [2.867, 10.042, 17.22], [6.97, 4.8, 22.242], [5.376, 0.778, 13.129], [9.056, 6.319, 19.757], [9.579, 10.054, 19.794], [0.302, 10.048, 21.753], [1.847, 1.396, 20.166], [0.303, 6.55, 21.753], [8.412, 4.802, 23.768], [0.796, 6.521, 16.542], [6.966, 8.3, 22.245], [1.72, 4.797, 22.237], [6.805, 1.214, 20.08], [5.201, 4.712, 16.474], [2.678, 10.113, 19.279], [9.365, 4.288, 19.595], [4.302, 10.049, 23.343], [4.295, 0.88, 19.256], [9.399, 1.579, 19.808], [4.268, 8.751, 19.006], [2.142, 6.521, 19.52], [1.719, 1.3, 22.236], [9.556, 6.55, 23.34], [5.965, 9.155, 17.163], [5.6, 4.798, 23.712], [9.36, 8.19, 20.276], [4.303, 6.548, 23.342], [5.554, 3.048, 21.758], [7.885, 8.329, 17.042], [5.454, 3.8, 18.569], [7.554, 7.507, 15.196], [3.158, 8.299, 23.764], [5.157, 3.758, 14.664], [0.35, 1.3, 23.708], [6.86, 5.686, 13.496], [1.883, 8.393, 20.19], [1.656, 4.569, 20.159], [0.327, 2.953, 19.591], [2.83, 10.049, 21.953], [8.079, 10.05, 21.956], [5.598, 8.299, 23.717], [1.08, 8.299, 13.462], [1.844, 8.216, 15.614], [3.682, 3.088, 19.384], [2.674, 7.138, 12.61], [4.862, 1.364, 15.521], [5.558, 4.402, 12.987], [7.154, 4.405, 16.77], [4.252, 9.302, 14.919], [4.362, 9.332, 12.86], [7.54, 2.925, 18.936], [9.641, 5.259, 16.267], [9.12, 5.489, 13.785], [2.152, 5.195, 16.16], [8.038, 9.866, 18.467], [4.612, 5.522, 11.894], [7.81, 6.839, 18.282], [2.015, 3.424, 16.364], [2.353, 9.993, 12.014], [1.604, 2.896, 18.068], [0.271, 6.364, 18.599], [0.698, 0.076, 14.721], [9.064, 2.801, 17.328], [0.291, 6.64, 14.478]]}, "structure_after_r2SCAN": {"cell_angstrom": [10.5, 10.5, 29.0], "elements": "O O O Si O Si Si Si Si O O O Si O O Si O O Si O Si O O Si O Si O Si O Si O O O O O Si O O Si O Si O O O O O O Si O O O O O O O Si O Si Si Si Si O Si O O O O O Si O O O O Hf O Hf Hf O O O O O O O O O Hf Hf O O O Hf O Hf O O O O Hf O Hf O O O Hf O Hf Hf O O O O Hf Hf Hf O Hf Hf O Hf O O O Hf Hf Hf O O O Hf O Hf O O O O O O O O Hf O O O Ce O Ce O Ce Ga O O Ce Ce O Ce O O O O Ga O O O O O O", "tags": "10100111100101111100001100001000111111010101001000010001111010110101010022122122122221112121112222212211211121221221111211112212122111212111122211111111111111111111111", "positions_angstrom": [[2.439, 5.339, 10.425], [8.64, 5.703, 7.512], [2.648, 9.898, 8.96], [5.654, 4.928, 6.702], [6.681, 10.021, 8.811], [6.084, 1.019, 9.077], [1.055, 1.818, 14.173], [3.321, 6.336, 11.374], [1.532, 4.776, 9.211], [6.353, 4.644, 8.148], [8.553, 8.902, 7.393], [0.872, 1.679, 12.554], [1.719, 0.686, 8.493], [8.283, 3.431, 14.956], [9.967, 4.477, 12.052], [8.328, 4.034, 16.461], [5.131, 1.034, 10.417], [10.309, 9.876, 11.547], [2.967, 1.622, 5.923], [2.766, 3.223, 5.612], [8.082, 9.222, 8.891], [2.188, 3.916, 7.981], [8.635, 8.104, 9.926], [1.073, 0.491, 11.478], [8.873, 7.211, 5.364], [7.969, 4.474, 8.358], [9.904, 9.843, 5.352], [2.728, 4.519, 6.566], [0.67, 3.292, 14.755], [0.227, 0.651, 5.893], [0.451, 7.987, 6.734], [4.494, 1.259, 5.43], [9.401, 2.185, 10.993], [8.988, 10.486, 9.504], [8.437, 4.473, 9.888], [2.481, 8.358, 9.325], [1.271, 1.149, 9.992], [5.86, 8.014, 12.976], [8.563, 2.838, 5.97], [6.185, 3.046, 11.994], [8.208, 5.837, 5.941], [7.314, 1.948, 9.546], [2.876, 1.287, 7.518], [7.392, 0.628, 11.697], [8.455, 3.114, 7.584], [5.592, 3.574, 5.836], [0.917, 8.263, 9.839], [9.53, 8.482, 6.18], [0.432, 0.506, 7.509], [6.58, 5.996, 5.894], [1.726, 0.815, 5.231], [3.543, 7.721, 10.41], [4.114, 5.325, 6.827], [0.811, 6.047, 8.52], [7.326, 1.817, 5.555], [10.056, 8.411, 10.718], [10.064, 7.386, 11.951], [5.963, 1.481, 11.833], [6.282, 6.966, 14.157], [1.43, 6.865, 7.268], [8.353, 1.125, 10.472], [1.761, 5.754, 6.117], [9.66, 3.743, 10.681], [0.453, 3.753, 9.752], [8.563, 4.352, 5.285], [2.601, 1.549, 14.557], [5.712, 1.647, 7.669], [4.494, 6.758, 17.402], [5.797, 2.002, 6.098], [5.0, 6.315, 14.901], [2.737, 7.598, 7.898], [9.898, 2.016, 5.589], [7.442, 3.42, 21.872], [8.916, 10.419, 23.256], [1.804, 7.76, 17.719], [8.917, 3.419, 23.256], [1.078, 8.668, 22.153], [0.104, 10.544, 18.432], [-0.288, 5.167, 23.624], [2.191, 6.918, 21.868], [6.434, 5.542, 20.055], [4.912, 6.92, 21.675], [7.77, 1.67, 23.685], [2.519, 5.169, 23.683], [7.44, 6.922, 21.872], [9.513, 8.694, 16.602], [5.434, 10.467, 18.914], [3.552, 8.573, 16.827], [-0.289, 8.669, 23.627], [3.339, 6.011, 19.6], [4.911, 10.419, 21.675], [0.505, 10.053, 16.485], [6.006, 8.668, 20.036], [5.12, 6.956, 19.386], [-0.335, 3.418, 21.668], [4.96, 1.668, 23.632], [2.194, 3.419, 21.868], [7.771, 8.671, 23.685], [3.665, 3.418, 23.258], [3.442, 3.44, 16.558], [6.329, 1.67, 22.16], [2.518, 1.67, 23.682], [5.463, 1.356, 17.196], [2.394, 10.394, 17.167], [6.33, 5.17, 22.158], [5.178, 0.826, 13.094], [8.462, 6.698, 19.75], [9.019, 10.428, 19.698], [-0.338, 10.418, 21.669], [1.23, 1.795, 20.063], [-0.337, 6.919, 21.67], [7.772, 5.172, 23.684], [0.263, 6.846, 16.57], [6.327, 8.67, 22.162], [1.081, 5.167, 22.153], [6.243, 1.554, 20.007], [4.878, 4.928, 16.396], [2.105, 10.487, 19.249], [8.769, 4.663, 19.738], [3.662, 10.418, 23.259], [3.689, 1.245, 19.28], [8.843, 1.925, 19.924], [3.76, 9.109, 18.877], [1.531, 6.864, 19.492], [1.079, 1.669, 22.152], [8.916, 6.919, 23.256], [5.521, 9.24, 17.089], [4.96, 5.168, 23.629], [8.835, 8.56, 20.187], [3.663, 6.918, 23.259], [4.915, 3.418, 21.674], [7.443, 8.6, 16.964], [4.899, 4.077, 18.525], [7.322, 7.683, 15.167], [2.518, 8.669, 23.681], [5.138, 3.701, 14.649], [-0.289, 1.67, 23.624], [6.995, 5.661, 13.396], [1.336, 8.762, 20.119], [1.077, 4.877, 20.052], [-0.262, 3.291, 19.407], [2.19, 10.419, 21.869], [7.44, 10.42, 21.872], [4.959, 8.669, 23.634], [0.898, 8.252, 13.388], [1.467, 8.546, 15.473], [3.106, 3.424, 19.357], [2.611, 7.116, 12.641], [4.508, 1.63, 15.456], [5.56, 4.428, 13.001], [6.805, 4.455, 16.893], [3.949, 9.41, 14.879], [4.258, 9.309, 12.851], [6.991, 3.36, 19.177], [9.257, 5.366, 16.26], [9.176, 5.057, 13.875], [1.732, 5.606, 16.265], [7.574, 10.223, 18.309], [4.571, 5.513, 11.896], [7.253, 7.12, 18.193], [1.638, 3.818, 16.253], [2.234, 10.005, 12.075], [1.192, 3.227, 17.936], [-0.33, 6.629, 18.566], [0.172, 0.617, 14.871], [8.868, 3.102, 17.65], [-0.116, 6.778, 14.486]]}, "run_times": ["melt and quench of 2 cells with the learned potential PET-MAD, 64 runs (167 atoms): 2,063 to 5,001 s each on 4 vCPUs (AMD EPYC, Intel Xeon).", "r²SCAN relaxation, 128 runs (167 atoms): 434 to 13,799 s each on 16 vCPUs (AMD EPYC, Intel Xeon).", "HSE06 single point, 4 runs (167 atoms): 563 to 1,136 s each on 16 vCPUs (AMD EPYC, Intel Xeon)."]}